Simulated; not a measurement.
{"subject": "Diffusion of Ti in place of Hf, with one Hf vacancy, at charge -4, along the (100) twin boundary of HfO2 (monoclinic)", "series": ["Vacancies, alone or with a guest, diffusing along the (100) twin boundary of HfO2 (monoclinic), in which the moving element or its charge changes", "Diffusion of Ti in place of Hf, with one Hf vacancy, at charge -4, along grain boundaries of HfO2 (monoclinic), in which the boundary changes"], "method": "Plane-wave PAW r²SCAN, at a cutoff of 540 eV, with no spin–orbit coupling, zero-point energy, tunnelling or entropy. The periodic cell has 288 sites and one defect, 10.6 Å from its images. Its size is fixed, as are the atoms at its second boundary, 15.1 Å away. The perfect crystal's cell has 240 sites, and meshes that are about as dense. A learned potential proposed the defect's forms and the hops between them, some of several atoms at once, within about 4.5 Å of the boundary. An optimiser of ours then relaxed on r²SCAN's forces the forms that might be lowest, and the forms and saddles of the lowest routes, aiming at 0.03 eV/Å, on 2 k-points and with a Gaussian smearing of 0.01 eV. Those runs had no spin. For some lesser hop it found only a path that stays under the route's top, and no saddle. Hops in which atoms pass from site to site in a ring round the cell were left out. Each relaxed hop was traced from end to end, in steps that move no atom by more than about 0.7 Å, so a short one may have no points but its ends and its top. No frequencies were calculated. Each energy is a single point on 2 k-points, with a search for lower electronic states, extrapolated from a smearing of 0.01 eV. In the hybrids that search is the program's lighter one. The other methods are such single points on r²SCAN's deciding structures, on 2 k-points, scaled to their own volume of HfO2: HSE06 (510 eV, lengths × 1), DD-PBE0 (510 eV, lengths × 1.001) and PBEsol (510 eV, lengths × 0.9974). Lengths, charges and moments are r²SCAN's. DD-PBE0 is a dielectric-dependent hybrid, whose share of exact exchange, 0.22, is one over r²SCAN's electronic permittivity of the host. The cell's charge is fixed, on a uniform background, with no correction for its images. Levels are means over the k-points, counted from the perfect crystal's valence edge. One with little share near the defect is the host's. The cell's charge bends the bands, and so shifts them by tenths of an eV or more. A route is a chain of hops that carries Ti on without end, at least partly along the named direction, and its migration barrier is its highest point over that defect's lowest form. A guest and its vacancy or extra atom travel together, within about half the cell's width, so routes on which they part are left out. Of the host's atoms only Hf was sent from site to site, so forms and routes with antisites weren't sought, though any that turned up count. They could raise or lower the barrier. Each migration barrier counts from the lowest state in its own cell, so where the boundary binds the mover it can have a higher one than the crystal and still carry more.", "known_errors": "In random cases with a gap, a second search, twice as hard and on another potential, changed the easiest direction's value by 0.14 eV on average (10% of the mean value), and by over 0.1 eV in 2 of 12, and the other direction's by 0.05 eV on average (3% of the mean value), and by over 0.1 eV in 1 of 10. In tests, mostly of metals' grain boundaries, a new search in a cell of about twice the area changed the easiest direction's value by 0.15 eV on average (8% of the mean value), and by over 0.1 eV in 7 of 12, and the other direction's by 0.13 eV on average (6% of the mean value), and by over 0.1 eV in 3 of 11. One ordered boundary or interface at 0 K isn't a real one, which is more disordered and has many routes.", "lab_check": "This sort missed its lab check, of migration barriers in oxides. The mean error of r²SCAN was 2.69 eV for 6 measured activation energies, none in HfO₂ (75% of their size, with all of ours too low). Differences between movers in one oxide were off by 2.33 eV, or 166% of their measured size. A measured one can include the cost of forming the defect, which a migration barrier doesn't.", "clean_boundary": {"method": "r²SCAN", "crystal": "monoclinic", "disorientation_deg": 180.0, "energy_J_m2": 0.073, "excess_volume_A": 0.02, "work_of_separation_J_m2": 3.77, "roomiest_hole_radius_A": 2.03, "roomiest_hole_radius_in_the_bulk_A": 2.03, "repeat_in_coincidence_cells": 1, "found_by": "A search of 1,603 trials on interatomic potentials, ranked by the learned PET-MAD, varied the grains' slide, the boundary's number of atoms and its repeat, at the crystal's composition. r²SCAN relaxed the lowest candidates, and this is the lowest of those that ended soundly, or the simplest that ties with it."}, "gap_of_the_perfect_crystal_eV": {"r²SCAN": 4.59, "HSE06": 5.68, "DD-PBE0": 6.15, "PBEsol": 4.0}, "in_the_perfect_crystal": [{"defect": "Ti in place of Hf, with one Hf vacancy", "searched": {"PET-MAD": {"starts": 73, "forms": 71, "paths": 112}, "r²SCAN": {"forms": 23, "paths": 6}}, "forms": [{"form": "A", "Ti": {"neighbours_A": {"O": [1.75, 1.77, 1.96]}, "next_atom_beyond_those_A": 2.21, "Voronoi_volume_A3": 8.9, "from_the_nearest_Hf_site_A": 0.46, "Bader_charge_e": 2.28}, "emptiest_Hf_site_before_it_was_emptied": {"neighbours_A": {"O": [2.04, 2.05, 2.14, 2.14, 2.16, 2.24, 2.25]}, "next_atom_beyond_those_A": 3.31, "Voronoi_volume_A3": 9.2}, "nearest_atom_to_that_site_now_A": 2.1, "Ti_to_that_A": 2.86, "levels": {"r²SCAN": {"highest_filled": {"eV": 0.13, "share_near_the_defect": 0.62}, "lowest_empty": {"eV": 4.12, "share_near_the_defect": 0.84}}, "HSE06": {"highest_filled": {"eV": 0.15, "share_near_the_defect": 0.62}, "lowest_empty": {"eV": 5.42, "share_near_the_defect": 0.78}}}, "over_the_lowest_form_eV": {"r²SCAN": 0.0}}, {"form": "B", "Ti": {"neighbours_A": {"O": [1.72, 1.95, 2.02, 2.14, 2.26]}, "next_atom_beyond_those_A": 2.31, "Voronoi_volume_A3": 8.6, "from_the_nearest_Hf_site_A": 0.2, "Bader_charge_e": 2.28}, "emptiest_Hf_site_before_it_was_emptied": {"neighbours_A": {"O": [2.04, 2.05, 2.14, 2.14, 2.16, 2.24, 2.25]}, "next_atom_beyond_those_A": 3.31, "Voronoi_volume_A3": 9.2}, "nearest_atom_to_that_site_now_A": 2.15, "Ti_to_that_A": 3.76, "levels": {"r²SCAN": {"highest_filled": {"eV": 0.31, "share_near_the_defect": 0.71}, "lowest_empty": {"eV": 3.81, "share_near_the_defect": 0.92}}, "HSE06": {"highest_filled": {"eV": 0.32, "share_near_the_defect": 0.71}, "lowest_empty": {"eV": 5.14, "share_near_the_defect": 0.9}}}, "over_the_lowest_form_eV": {"r²SCAN": 0.01}}, {"form": "C", "Ti": {"neighbours_A": {"O": [1.72, 1.96, 2.04, 2.14, 2.15, 2.38, 2.39]}, "next_atom_beyond_those_A": 3.22, "Voronoi_volume_A3": 8.5, "from_the_nearest_Hf_site_A": 0.11, "Bader_charge_e": 2.29}, "emptiest_Hf_site_before_it_was_emptied": {"neighbours_A": {"O": [2.04, 2.05, 2.14, 2.14, 2.16, 2.24, 2.25]}, "next_atom_beyond_those_A": 3.31, "Voronoi_volume_A3": 9.2}, "nearest_atom_to_that_site_now_A": 2.13, "Ti_to_that_A": 3.81, "levels": {"r²SCAN": {"highest_filled": {"eV": 0.2, "share_near_the_defect": 0.71}, "lowest_empty": {"eV": 3.85, "share_near_the_defect": 0.93}}}, "over_the_lowest_form_eV": {"r²SCAN": 0.03}}, {"form": "D", "Ti": {"neighbours_A": {"O": [1.75, 1.93, 1.97, 1.99]}, "next_atom_beyond_those_A": 2.23, "Voronoi_volume_A3": 8.6, "from_the_nearest_Hf_site_A": 0.37, "Bader_charge_e": 2.31}, "emptiest_Hf_site_before_it_was_emptied": {"neighbours_A": {"O": [2.04, 2.05, 2.14, 2.14, 2.16, 2.24, 2.25]}, "next_atom_beyond_those_A": 3.31, "Voronoi_volume_A3": 9.2}, "nearest_atom_to_that_site_now_A": 2.12, "Ti_to_that_A": 3.11, "levels": {"r²SCAN": {"highest_filled": {"eV": 0.32, "share_near_the_defect": 0.71}, "lowest_empty": {"eV": 3.88, "share_near_the_defect": 0.87}}}, "over_the_lowest_form_eV": {"r²SCAN": 0.21}}, {"form": "E", "Ti": {"neighbours_A": {"O": [1.76, 1.86, 1.95, 2.01, 2.1]}, "next_atom_beyond_those_A": 3.09, "Voronoi_volume_A3": 9.1, "from_the_nearest_Hf_site_A": 1.31, "Bader_charge_e": 2.29}, "emptiest_Hf_site_before_it_was_emptied": {"neighbours_A": {"O": [2.04, 2.05, 2.14, 2.14, 2.16, 2.24, 2.25]}, "next_atom_beyond_those_A": 3.31, "Voronoi_volume_A3": 9.2}, "nearest_atom_to_that_site_now_A": 2.1, "Ti_to_that_A": 2.44, "levels": {"r²SCAN": {"highest_filled": {"eV": 0.19, "share_near_the_defect": 0.5}, "lowest_empty": {"eV": 4.13, "share_near_the_defect": 0.89}}}, "over_the_lowest_form_eV": {"r²SCAN": 0.77}}], "main_hops": [{"hop": 1, "between_forms": ["C", "one that isn't listed"], "atoms_that_move_A": [["Hf", 2.98]], "Hf_at_the_top": {"neighbours_A": {"O": [1.89, 1.9, 1.99, 2.28]}, "next_atom_beyond_those_A": 2.68, "Voronoi_volume_A3": 11.3, "Bader_charge_e": 2.67}, "levels": {"r²SCAN": {"highest_filled": {"eV": 0.17, "share_near_the_defect": 0.61}, "lowest_empty": {"eV": 3.7, "share_near_the_defect": 0.92}}}, "top_over_the_lowest_form_eV": {"r²SCAN": 2.29}}, {"hop": 2, "between_forms": ["D", "E"], "atoms_that_move_A": [["Ti", 2.15]], "Ti_at_the_top": {"neighbours_A": {"O": [1.7, 1.79, 1.85]}, "next_atom_beyond_those_A": 2.7, "Voronoi_volume_A3": 11.1, "Bader_charge_e": 2.23}, "levels": {"r²SCAN": {"highest_filled": {"eV": 0.2, "share_near_the_defect": 0.29}, "lowest_empty": {"eV": 3.51, "share_near_the_defect": 0.95}}, "HSE06": {"highest_filled": {"eV": 0.21, "share_near_the_defect": 0.28}, "lowest_empty": {"eV": 4.75, "share_near_the_defect": 0.94}}}, "top_over_its_two_ends_eV": {"r²SCAN": [2.15, 1.59]}, "top_over_the_lowest_form_eV": {"r²SCAN": 2.37}}], "lowest_route_in_any_direction": {"hops_in_a_repeat": 12, "repeat_A": 5.29, "highest_hop": 2, "migration_barrier_eV": {"r²SCAN": 2.37, "HSE06": 2.4, "DD-PBE0": 2.38, "PBEsol": 2.24}}}], "at_the_boundary": [{"defect": "Ti in place of Hf, with one Hf vacancy", "searched": {"PET-MAD": {"starts": 80, "forms": 97, "paths": 160}, "r²SCAN": {"forms": 35, "paths": 24, "further_tops_looked_at": 2}}, "forms": [{"form": "A", "Ti": {"height_A": 3.56, "neighbours_A": {"O": [1.74, 1.77, 1.95]}, "next_atom_beyond_those_A": 2.23, "Voronoi_volume_A3": 8.9, "from_the_nearest_Hf_site_A": 0.43, "Bader_charge_e": 2.28}, "emptiest_Hf_site_before_it_was_emptied": {"height_A": 1.13, "neighbours_A": {"O": [2.05, 2.06, 2.12, 2.18, 2.19, 2.19, 2.23]}, "next_atom_beyond_those_A": 3.3, "Voronoi_volume_A3": 9.3}, "nearest_atom_to_that_site_now_A": 2.12, "Ti_to_that_A": 2.87, "levels": {"r²SCAN": {"highest_filled": {"eV": 0.56, "share_near_the_defect": 0.64}, "lowest_empty": {"eV": 4.5, "share_near_the_defect": 0.0}}, "HSE06": {"highest_filled": {"eV": 0.62, "share_near_the_defect": 0.61}, "lowest_empty": {"eV": 5.58, "share_near_the_defect": 0.0}}}, "over_the_lowest_form_eV": {"r²SCAN": 0.0}}, {"form": "B", "Ti": {"height_A": 3.78, "neighbours_A": {"O": [1.73, 1.9, 2.01, 2.13, 2.17, 2.32]}, "next_atom_beyond_those_A": 2.62, "Voronoi_volume_A3": 8.4, "from_the_nearest_Hf_site_A": 0.15, "Bader_charge_e": 2.29}, "emptiest_Hf_site_before_it_was_emptied": {"height_A": 1.13, "neighbours_A": {"O": [2.05, 2.06, 2.12, 2.18, 2.19, 2.19, 2.23]}, "next_atom_beyond_those_A": 3.3, "Voronoi_volume_A3": 9.3}, "nearest_atom_to_that_site_now_A": 2.14, "Ti_to_that_A": 3.84, "levels": {"r²SCAN": {"highest_filled": {"eV": 0.64, "share_near_the_defect": 0.7}, "lowest_empty": {"eV": 4.23, "share_near_the_defect": 0.94}}}, "over_the_lowest_form_eV": {"r²SCAN": 0.06}}, {"form": "C", "Ti": {"height_A": 3.73, "neighbours_A": {"O": [1.72, 1.93, 2.01, 2.16, 2.28]}, "next_atom_beyond_those_A": 2.3, "Voronoi_volume_A3": 8.6, "from_the_nearest_Hf_site_A": 0.2, "Bader_charge_e": 2.28}, "emptiest_Hf_site_before_it_was_emptied": {"height_A": 1.13, "neighbours_A": {"O": [2.05, 2.06, 2.12, 2.18, 2.19, 2.19, 2.23]}, "next_atom_beyond_those_A": 3.3, "Voronoi_volume_A3": 9.3}, "nearest_atom_to_that_site_now_A": 2.18, "Ti_to_that_A": 3.78, "levels": {"r²SCAN": {"highest_filled": {"eV": 0.74, "share_near_the_defect": 0.72}, "lowest_empty": {"eV": 4.22, "share_near_the_defect": 0.93}}}, "over_the_lowest_form_eV": {"r²SCAN": 0.08}}, {"form": "D", "Ti": {"height_A": 1.33, "neighbours_A": {"O": [1.74, 1.94, 1.98, 1.99, 2.15]}, "next_atom_beyond_those_A": 2.61, "Voronoi_volume_A3": 8.7, "from_the_nearest_Hf_site_A": 0.42, "Bader_charge_e": 2.3}, "emptiest_Hf_site_before_it_was_emptied": {"height_A": 1.13, "neighbours_A": {"O": [2.05, 2.06, 2.12, 2.18, 2.19, 2.19, 2.23]}, "next_atom_beyond_those_A": 3.3, "Voronoi_volume_A3": 9.3}, "nearest_atom_to_that_site_now_A": 2.11, "Ti_to_that_A": 3.07, "levels": {"r²SCAN": {"highest_filled": {"eV": 0.74, "share_near_the_defect": 0.73}, "lowest_empty": {"eV": 4.28, "share_near_the_defect": 0.86}}}, "over_the_lowest_form_eV": {"r²SCAN": 0.27}}, {"form": "E", "Ti": {"height_A": 3.95, "neighbours_A": {"O": [1.93, 1.95, 2.03, 2.07, 2.1, 2.17, 2.26]}, "next_atom_beyond_those_A": 3.22, "Voronoi_volume_A3": 8.2, "from_the_nearest_Hf_site_A": 0.07, "Bader_charge_e": 2.36}, "emptiest_Hf_site_before_it_was_emptied": {"height_A": 3.92, "neighbours_A": {"O": [2.04, 2.05, 2.14, 2.14, 2.16, 2.24, 2.25]}, "next_atom_beyond_those_A": 3.3, "Voronoi_volume_A3": 9.2}, "nearest_atom_to_that_site_now_A": 2.15, "Ti_to_that_A": 3.96, "levels": {"r²SCAN": {"highest_filled": {"eV": 0.72, "share_near_the_defect": 0.72}, "lowest_empty": {"eV": 3.94, "share_near_the_defect": 0.94}}}, "over_the_lowest_form_eV": {"r²SCAN": 0.78}}, {"form": "F", "Ti": {"height_A": 1.52, "neighbours_A": {"O": [1.76, 1.84, 1.93, 2.02, 2.14]}, "next_atom_beyond_those_A": 3.08, "Voronoi_volume_A3": 9.1, "from_the_nearest_Hf_site_A": 1.28, "Bader_charge_e": 2.29}, "emptiest_Hf_site_before_it_was_emptied": {"height_A": 1.13, "neighbours_A": {"O": [2.05, 2.06, 2.12, 2.18, 2.19, 2.19, 2.23]}, "next_atom_beyond_those_A": 3.3, "Voronoi_volume_A3": 9.3}, "nearest_atom_to_that_site_now_A": 2.09, "Ti_to_that_A": 2.45, "levels": {"r²SCAN": {"highest_filled": {"eV": 0.54, "share_near_the_defect": 0.3}, "lowest_empty": {"eV": 4.49, "share_near_the_defect": 0.44}}}, "over_the_lowest_form_eV": {"r²SCAN": 1.05}}, {"form": "G", "Ti": {"height_A": 3.27, "neighbours_A": {"O": [1.81, 1.84, 1.92, 1.92, 2.16]}, "next_atom_beyond_those_A": 2.64, "Voronoi_volume_A3": 9.0, "from_the_nearest_Hf_site_A": 1.57, "Bader_charge_e": 2.28}, "emptiest_Hf_site_before_it_was_emptied": {"height_A": 3.92, "neighbours_A": {"O": [2.04, 2.05, 2.14, 2.14, 2.16, 2.24, 2.25]}, "next_atom_beyond_those_A": 3.3, "Voronoi_volume_A3": 9.2}, "nearest_atom_to_that_site_now_A": 2.12, "Ti_to_that_A": 2.98, "levels": {"r²SCAN": {"highest_filled": {"eV": 0.67, "share_near_the_defect": 0.61}, "lowest_empty": {"eV": 4.23, "share_near_the_defect": 0.93}}}, "over_the_lowest_form_eV": {"r²SCAN": 1.78}}], "main_hops": [{"hop": 1, "between_forms": ["F", "D"], "atoms_that_move_A": [["Ti", 2.12]], "Ti_at_the_top": {"height_A": 1.35, "neighbours_A": {"O": [1.71, 1.8, 1.84]}, "next_atom_beyond_those_A": 2.72, "Voronoi_volume_A3": 11.2, "Bader_charge_e": 2.24}, "levels": {"r²SCAN": {"highest_filled": {"eV": 0.61, "share_near_the_defect": 0.21}, "lowest_empty": {"eV": 3.87, "share_near_the_defect": 0.94}}, "HSE06": {"highest_filled": {"eV": 0.67, "share_near_the_defect": 0.21}, "lowest_empty": {"eV": 5.16, "share_near_the_defect": 0.94}}}, "top_over_its_two_ends_eV": {"r²SCAN": [1.44, 2.21]}, "top_over_the_lowest_form_eV": {"r²SCAN": 2.49}}, {"hop": 2, "between_forms": ["one that isn't listed", "one that isn't listed"], "atoms_that_move_A": [["Hf", 2.39]], "Hf_at_the_top": {"height_A": 3.37, "neighbours_A": {"O": [1.96, 1.97, 1.98, 2.17, 2.49]}, "next_atom_beyond_those_A": 2.9, "Voronoi_volume_A3": 11.2, "Bader_charge_e": 2.65}, "levels": {"r²SCAN": {"highest_filled": {"eV": 0.56, "share_near_the_defect": 0.22}, "lowest_empty": {"eV": 3.88, "share_near_the_defect": 0.93}}}, "top_over_the_lowest_form_eV": {"r²SCAN": 3.17}}, {"hop": 3, "between_forms": ["A", "one that isn't listed"], "atoms_that_move_A": [["Hf", 2.33]], "Hf_at_the_top": {"height_A": 1.27, "neighbours_A": {"O": [1.87, 1.95, 1.98]}, "next_atom_beyond_those_A": 2.45, "Voronoi_volume_A3": 11.7, "Bader_charge_e": 2.62}, "levels": {"r²SCAN": {"highest_filled": {"eV": 0.46, "share_near_the_defect": 0.54}, "lowest_empty": {"eV": 4.48, "share_near_the_defect": 0.83}}, "HSE06": {"highest_filled": {"eV": 0.52, "share_near_the_defect": 0.56}, "lowest_empty": {"eV": 5.59, "share_near_the_defect": 0.0}}}, "top_over_the_lowest_form_eV": {"r²SCAN": 3.19}}, {"hop": 4, "between_forms": ["G", "E"], "atoms_that_move_A": [["Ti", 2.92]], "Ti_at_the_top": {"height_A": 3.25, "neighbours_A": {"O": [1.78, 1.82, 1.85, 2.03]}, "next_atom_beyond_those_A": 2.38, "Voronoi_volume_A3": 9.6, "Bader_charge_e": 2.27}, "levels": {"r²SCAN": {"highest_filled": {"eV": 0.67, "share_near_the_defect": 0.49}, "lowest_empty": {"eV": 3.88, "share_near_the_defect": 0.94}}, "HSE06": {"highest_filled": {"eV": 0.72, "share_near_the_defect": 0.46}, "lowest_empty": {"eV": 5.19, "share_near_the_defect": 0.9}}}, "top_over_its_two_ends_eV": {"r²SCAN": [1.42, 2.42]}, "top_over_the_lowest_form_eV": {"r²SCAN": 3.2}}], "lowest_route_along_[010]": {"hops_in_a_repeat": 26, "repeat_A": {"[010]": 5.18, "[001]": 5.29}, "highest_hop": 4, "migration_barrier_eV": {"r²SCAN": 3.2, "HSE06": 3.27, "DD-PBE0": 3.25, "PBEsol": 3.06}}, "lowest_route_along_[001]": {"hops_in_a_repeat": 12, "repeat_A": {"[010]": 0.0, "[001]": 5.29}, "highest_hop": 1, "migration_barrier_eV": {"r²SCAN": 2.49, "HSE06": 2.54, "DD-PBE0": 2.51, "PBEsol": 2.37}}}], "result": {"in the perfect crystal": {"migration_barrier_eV": {"r²SCAN": 2.37, "HSE06": 2.4, "DD-PBE0": 2.38, "PBEsol": 2.24}}, "along [010]": {"migration_barrier_eV": {"r²SCAN": 3.2, "HSE06": 3.27, "DD-PBE0": 3.25, "PBEsol": 3.06}}, "along [001]": {"migration_barrier_eV": {"r²SCAN": 2.49, "HSE06": 2.54, "DD-PBE0": 2.51, "PBEsol": 2.37}}, "easiest_direction_less_the_perfect_crystal_eV": {"r²SCAN": 0.12, "HSE06": 0.13, "DD-PBE0": 0.13, "PBEsol": 0.13}, "agreement": "The methods agree on the sign. In r²SCAN, HSE06, DD-PBE0 and PBEsol the migration barrier is higher along the boundary. They span 0.01 eV, or 8% of the largest. A charged cell gives no segregation energy, so this doesn't say whether the boundary carries more or less than the crystal. A barrier can be higher only because the defect is bound.", "log10_rates": {"about": "The common logarithm of (kT/h) exp(−E/kT), per second, with that migration barrier as E. The prefactor is assumed, and entropies and correlation are left out, so it may be off by a few powers of ten. It's for a defect that is already there.", "at_400_C": {"easiest direction": {"r²SCAN": -5.5, "HSE06": -5.9, "DD-PBE0": -5.6, "PBEsol": -4.6, "spread": 1.3}, "perfect crystal": {"r²SCAN": -4.6, "HSE06": -4.8, "DD-PBE0": -4.7, "PBEsol": -3.6, "spread": 1.2}}, "at_1000_C": {"easiest direction": {"r²SCAN": 3.6, "HSE06": 3.4, "DD-PBE0": 3.5, "PBEsol": 4.0, "spread": 0.6}, "perfect crystal": {"r²SCAN": 4.0, "HSE06": 3.9, "DD-PBE0": 4.0, "PBEsol": 4.6, "spread": 0.7}}}}, "structures": {"of": "Ti in place of Hf, with one Hf vacancy, at the boundary, relaxed in r²SCAN", "cell_A": [[10.3634, 5.2949, 0.0], [0.0, 10.5898, 0.0], [0.0, 0.0, 30.2967]], "boundary_at_z_A": 15.15, "symbols": "O O O O O O O O O O O O O O O O Hf Hf Hf Hf Hf Hf Hf Hf Hf Hf Hf Hf Hf Hf Hf Hf O O O O O O O O O O O O O O O O O O O O O O O O O O O O O O O O O O O O O O O O O O O O O O O O O O O O O O O O O O O O O O O O O O O O O O O O O O O O O O O O O O O O O O O O O O O O O O O O O O O O O O O O O O O O O O O O O O O O O O O O O O O O O O O O O O O O O O O O O O O O O O O O O O O O O O O O O O O O O O O O O O O O O O O O O O O O O O O O Hf Hf Hf Hf Hf Hf Hf Hf Hf Hf Hf Hf Hf Hf Hf Hf Hf Hf Hf Hf Hf Hf Hf Hf Hf Hf Hf Hf Hf Hf Hf Hf Hf Hf Hf Hf Hf Hf Hf Hf Hf Hf Hf Hf Hf Hf Hf Hf Hf Hf Hf Hf Hf Hf Hf Hf Hf Hf Hf Hf Hf Hf Hf Hf Hf Hf Hf Hf Hf Hf Hf Hf Hf Hf Hf Hf Hf Hf Ti", "lowest_form_A": [[1.28, 3.95, 0.27], [1.31, 1.3, 0.27], [3.9, 1.3, 30.03], [3.87, 3.95, 30.03], [1.28, 9.24, 0.27], [1.31, 6.6, 0.27], [3.9, 6.6, 30.03], [3.87, 9.24, 30.03], [6.46, 9.24, 0.27], [6.49, 6.6, 0.27], [9.08, 6.6, 30.03], [9.05, 9.24, 30.03], [6.46, 14.54, 0.27], [6.49, 11.89, 0.27], [9.08, 11.89, 30.03], [9.05, 14.54, 30.03], [4.97, 0.0, 1.13], [2.8, 2.65, 1.13], [2.38, 0.0, 29.16], [0.21, 2.65, 29.16], [4.97, 5.3, 1.13], [2.8, 7.95, 1.13], [2.38, 5.3, 29.16], [0.21, 7.95, 29.16], [10.15, 5.3, 1.13], [7.99, 7.95, 1.13], [7.56, 5.3, 29.16], [5.4, 7.95, 29.16], [10.15, 10.6, 1.13], [7.99, 13.24, 1.13], [7.56, 10.6, 29.16], [5.4, 13.24, 29.16], [4.31, 1.72, 2.17], [3.46, 4.37, 2.17], [1.72, 2.61, 2.86], [0.87, 5.25, 2.86], [3.86, 0.34, 4.76], [3.92, 2.99, 4.77], [1.35, 0.49, 5.29], [1.25, 3.13, 5.29], [4.34, 0.88, 7.19], [3.44, 3.53, 7.2], [0.89, 4.4, 7.91], [1.72, 1.76, 7.9], [3.86, 4.8, 9.81], [3.95, 2.17, 9.75], [1.35, 4.91, 10.35], [1.27, 2.26, 10.38], [3.42, 2.71, 12.17], [4.3, 0.11, 12.19], [0.72, 3.53, 13.0], [1.74, 0.72, 12.91], [4.0, 1.27, 14.94], [4.0, 4.12, 15.04], [1.11, 4.15, 15.63], [1.2, 1.22, 15.53], [4.22, 0.98, 17.4], [3.46, 3.58, 17.39], [1.72, 0.05, 18.04], [0.83, 2.7, 18.05], [3.93, 4.96, 19.97], [3.83, 2.31, 19.97], [1.25, 4.81, 20.51], [1.31, 2.15, 20.49], [4.3, 1.77, 22.39], [3.46, 4.42, 22.39], [0.85, 3.54, 23.09], [1.73, 0.89, 23.08], [3.93, 0.49, 25.0], [3.84, 3.14, 25.0], [1.26, 0.35, 25.51], [1.33, 3.0, 25.51], [3.46, 5.26, 27.43], [4.31, 2.61, 27.43], [0.88, 4.37, 28.11], [1.71, 1.72, 28.11], [4.31, 7.02, 2.17], [3.46, 9.66, 2.17], [1.72, 7.9, 2.86], [0.88, 10.55, 2.86], [3.86, 5.64, 4.77], [3.92, 8.28, 4.76], [1.34, 5.78, 5.29], [1.25, 8.43, 5.29], [4.34, 6.18, 7.2], [3.44, 8.82, 7.19], [0.9, 9.71, 7.89], [1.72, 7.06, 7.91], [3.94, 10.01, 9.7], [3.9, 7.42, 9.82], [1.35, 10.19, 10.33], [1.25, 7.56, 10.35], [3.41, 8.0, 12.23], [4.35, 5.35, 12.24], [0.8, 8.8, 12.99], [1.75, 6.19, 12.97], [3.9, 6.68, 14.85], [3.84, 9.29, 14.84], [1.29, 9.27, 15.41], [1.34, 6.68, 15.42], [4.26, 6.27, 17.34], [3.48, 8.92, 17.33], [1.75, 5.36, 18.09], [0.86, 7.99, 18.03], [3.93, 10.25, 19.96], [3.83, 7.61, 19.95], [1.26, 10.1, 20.48], [1.31, 7.46, 20.47], [4.3, 7.07, 22.38], [3.46, 9.72, 22.38], [0.85, 8.83, 23.08], [1.73, 6.19, 23.08], [3.93, 5.79, 24.99], [3.84, 8.44, 24.99], [1.26, 5.64, 25.51], [1.33, 8.29, 25.51], [3.46, 10.55, 27.43], [4.31, 7.91, 27.43], [0.88, 9.66, 28.11], [1.71, 7.02, 28.11], [9.49, 7.02, 2.17], [8.65, 9.66, 2.17], [6.9, 7.9, 2.86], [6.06, 10.55, 2.86], [9.04, 5.64, 4.77], [9.11, 8.28, 4.77], [6.53, 5.78, 5.29], [6.44, 8.43, 5.29], [9.52, 6.17, 7.22], [8.64, 8.82, 7.21], [6.09, 9.7, 7.88], [6.91, 7.05, 7.91], [9.03, 10.11, 9.8], [9.11, 7.43, 9.82], [6.54, 10.23, 10.35], [6.41, 7.59, 10.33], [8.54, 8.02, 12.22], [9.52, 5.37, 12.24], [5.99, 8.87, 12.95], [6.91, 6.2, 12.96], [9.05, 6.65, 14.85], [8.97, 9.29, 14.83], [6.41, 9.31, 15.42], [6.47, 6.65, 15.42], [9.43, 6.24, 17.36], [8.66, 8.88, 17.31], [6.88, 5.33, 18.01], [6.03, 7.99, 18.02], [9.11, 10.24, 19.94], [9.0, 7.6, 19.96], [6.45, 10.09, 20.46], [6.49, 7.44, 20.46], [9.48, 7.07, 22.39], [8.64, 9.72, 22.38], [6.04, 8.83, 23.08], [6.9, 6.18, 23.08], [9.11, 5.79, 24.99], [9.02, 8.44, 25.0], [6.44, 5.64, 25.51], [6.51, 8.29, 25.51], [8.64, 10.55, 27.43], [9.49, 7.9, 27.43], [6.06, 9.66, 28.11], [6.89, 7.02, 28.11], [9.49, 12.31, 2.17], [8.65, 14.96, 2.18], [6.9, 13.2, 2.86], [6.06, 15.84, 2.86], [9.04, 10.93, 4.78], [9.1, 13.58, 4.78], [6.53, 11.08, 5.28], [6.43, 13.72, 5.29], [9.52, 11.47, 7.21], [8.63, 14.12, 7.21], [6.06, 15.0, 7.91], [6.9, 12.35, 7.92], [9.04, 15.38, 9.81], [9.11, 12.75, 9.81], [6.53, 15.53, 10.33], [6.44, 12.88, 10.35], [8.6, 13.32, 12.23], [9.51, 10.68, 12.23], [6.02, 14.13, 12.97], [6.91, 11.51, 12.96], [9.1, 11.94, 14.87], [9.08, 14.59, 14.88], [6.53, 14.57, 15.39], [6.53, 11.96, 15.42], [9.47, 11.54, 17.34], [8.67, 14.18, 17.34], [6.9, 10.63, 18.01], [6.04, 13.28, 18.01], [9.11, 15.54, 19.95], [9.01, 12.9, 19.95], [6.44, 15.39, 20.46], [6.5, 12.75, 20.47], [9.48, 12.36, 22.38], [8.64, 15.01, 22.38], [6.04, 14.12, 23.08], [6.91, 11.48, 23.08], [9.11, 11.08, 24.99], [9.02, 13.73, 24.99], [6.44, 10.94, 25.51], [6.51, 13.59, 25.51], [8.64, 15.85, 27.43], [9.49, 13.2, 27.43], [6.06, 14.96, 28.11], [6.9, 12.31, 28.11], [2.38, 4.36, 3.93], [0.22, 1.71, 3.93], [2.81, 1.77, 6.2], [4.96, 4.42, 6.2], [2.4, 3.46, 9.02], [0.26, 0.84, 9.04], [4.95, 3.55, 11.22], [0.27, 5.19, 13.99], [2.78, 5.25, 16.23], [4.91, 2.65, 16.2], [0.2, 0.94, 19.02], [2.35, 3.59, 19.05], [4.96, 3.52, 21.3], [2.8, 0.87, 21.3], [0.21, 1.78, 24.09], [2.37, 4.43, 24.09], [4.96, 4.36, 26.36], [2.8, 1.71, 26.36], [2.38, 9.65, 3.94], [0.21, 7.0, 3.94], [2.81, 7.07, 6.21], [4.97, 9.71, 6.21], [2.39, 8.82, 9.01], [0.23, 6.14, 8.99], [2.81, 6.2, 11.24], [4.92, 8.9, 11.2], [0.24, 10.63, 14.04], [2.36, 7.95, 14.0], [2.78, 10.66, 16.19], [4.93, 7.96, 16.24], [0.22, 6.24, 19.04], [2.37, 8.9, 19.01], [4.97, 8.82, 21.29], [2.8, 6.17, 21.3], [0.21, 7.08, 24.09], [2.37, 9.72, 24.09], [4.96, 9.65, 26.36], [2.8, 7.01, 26.36], [7.56, 9.65, 3.94], [5.4, 7.0, 3.94], [8.01, 7.06, 6.21], [10.16, 9.71, 6.21], [7.57, 8.81, 9.0], [5.4, 6.16, 8.99], [7.99, 6.23, 11.23], [10.17, 8.87, 11.3], [5.35, 10.63, 14.0], [7.51, 7.95, 13.99], [8.0, 10.59, 16.22], [10.22, 7.94, 16.18], [5.38, 6.24, 19.02], [7.56, 8.88, 19.0], [10.14, 8.81, 21.3], [7.98, 6.17, 21.29], [5.39, 7.08, 24.09], [7.55, 9.72, 24.09], [10.15, 9.65, 26.36], [7.98, 7.01, 26.36], [7.56, 14.94, 3.94], [5.4, 12.29, 3.93], [7.99, 12.36, 6.21], [10.15, 15.02, 6.21], [7.56, 14.1, 8.99], [5.36, 11.45, 9.01], [8.0, 11.53, 11.22], [10.18, 14.19, 11.23], [5.37, 15.86, 14.03], [7.57, 13.24, 14.01], [7.99, 15.9, 16.24], [10.16, 13.23, 16.23], [5.39, 11.54, 19.02], [7.54, 14.17, 19.02], [10.14, 14.11, 21.29], [7.98, 11.46, 21.29], [5.39, 12.37, 24.09], [7.55, 15.02, 24.09], [10.15, 14.95, 26.36], [7.99, 12.3, 26.36], [2.78, 1.16, 11.59]], "top_of_the_easiest_route_A": [[1.28, 3.95, 0.27], [1.31, 1.3, 0.27], [3.9, 1.3, 30.03], [3.87, 3.95, 30.03], [1.28, 9.24, 0.27], [1.31, 6.6, 0.27], [3.9, 6.6, 30.03], [3.87, 9.24, 30.03], [6.46, 9.24, 0.27], [6.49, 6.6, 0.27], [9.08, 6.6, 30.03], [9.05, 9.24, 30.03], [6.46, 14.54, 0.27], [6.49, 11.89, 0.27], [9.08, 11.89, 30.03], [9.05, 14.54, 30.03], [4.97, 0.0, 1.13], [2.8, 2.65, 1.13], [2.38, 0.0, 29.16], [0.21, 2.65, 29.16], [4.97, 5.3, 1.13], [2.8, 7.95, 1.13], [2.38, 5.3, 29.16], [0.21, 7.95, 29.16], [10.15, 5.3, 1.13], [7.99, 7.95, 1.13], [7.56, 5.3, 29.16], [5.4, 7.95, 29.16], [10.15, 10.6, 1.13], [7.99, 13.24, 1.13], [7.56, 10.6, 29.16], [5.4, 13.24, 29.16], [4.31, 1.72, 2.18], [3.46, 4.37, 2.17], [1.72, 2.6, 2.86], [0.87, 5.25, 2.86], [3.86, 0.33, 4.78], [3.92, 2.98, 4.77], [1.34, 0.47, 5.29], [1.25, 3.12, 5.29], [4.33, 0.86, 7.21], [3.45, 3.51, 7.2], [0.88, 4.38, 7.89], [1.71, 1.74, 7.9], [3.88, 4.76, 9.8], [3.92, 2.12, 9.81], [1.38, 4.89, 10.31], [1.26, 2.25, 10.33], [3.4, 2.7, 12.23], [4.4, 0.06, 12.23], [0.75, 3.12, 13.0], [1.85, 0.7, 13.02], [3.91, 1.38, 14.88], [3.9, 3.98, 14.85], [1.41, 3.89, 15.53], [1.31, 1.34, 15.4], [4.27, 0.96, 17.34], [3.55, 3.64, 17.37], [1.74, 0.06, 18.07], [0.88, 2.71, 18.04], [3.94, 4.97, 19.97], [3.84, 2.32, 19.96], [1.28, 4.81, 20.49], [1.32, 2.17, 20.48], [4.3, 1.79, 22.39], [3.47, 4.43, 22.4], [0.86, 3.55, 23.09], [1.74, 0.9, 23.09], [3.93, 0.5, 25.0], [3.84, 3.15, 25.0], [1.26, 0.36, 25.52], [1.33, 3.0, 25.52], [3.46, 5.26, 27.43], [4.31, 2.61, 27.43], [0.88, 4.37, 28.12], [1.72, 1.72, 28.11], [4.31, 7.02, 2.18], [3.46, 9.66, 2.18], [1.72, 7.9, 2.86], [0.87, 10.54, 2.86], [3.85, 5.63, 4.77], [3.92, 8.28, 4.78], [1.34, 5.77, 5.29], [1.25, 8.42, 5.29], [4.34, 6.16, 7.19], [3.42, 8.82, 7.2], [0.86, 9.69, 7.92], [1.71, 7.03, 7.91], [3.83, 10.06, 9.83], [3.92, 7.41, 9.72], [1.32, 10.19, 10.36], [1.22, 7.54, 10.34], [3.34, 7.93, 12.14], [4.43, 5.36, 12.2], [0.67, 8.63, 13.02], [1.87, 5.74, 12.92], [3.99, 6.56, 14.9], [3.97, 9.39, 15.01], [1.11, 9.4, 15.55], [1.38, 6.74, 15.56], [4.24, 6.28, 17.38], [3.46, 8.88, 17.38], [1.74, 5.35, 18.04], [0.83, 8.02, 18.11], [3.95, 10.26, 19.96], [3.84, 7.62, 19.98], [1.27, 10.12, 20.5], [1.32, 7.46, 20.51], [4.31, 7.08, 22.4], [3.47, 9.73, 22.39], [0.85, 8.85, 23.09], [1.74, 6.2, 23.1], [3.93, 5.8, 25.0], [3.84, 8.45, 25.0], [1.26, 5.65, 25.52], [1.33, 8.3, 25.52], [3.46, 10.56, 27.43], [4.31, 7.91, 27.43], [0.88, 9.67, 28.11], [1.72, 7.02, 28.12], [9.49, 7.01, 2.18], [8.64, 9.66, 2.18], [6.9, 7.9, 2.86], [6.06, 10.55, 2.86], [9.04, 5.63, 4.78], [9.1, 8.28, 4.77], [6.52, 5.77, 5.29], [6.43, 8.42, 5.29], [9.52, 6.18, 7.2], [8.61, 8.82, 7.2], [6.05, 9.67, 7.92], [6.91, 7.03, 7.91], [9.01, 10.1, 9.72], [9.09, 7.43, 9.82], [6.53, 10.2, 10.35], [6.4, 7.55, 10.36], [8.51, 8.07, 12.2], [9.57, 5.35, 12.22], [5.98, 8.79, 13.02], [6.97, 6.17, 13.0], [9.13, 6.66, 14.84], [9.0, 9.24, 14.92], [6.5, 9.32, 15.43], [6.54, 6.69, 15.44], [9.46, 6.29, 17.33], [8.76, 8.96, 17.38], [6.89, 5.36, 18.04], [6.05, 8.01, 18.01], [9.13, 10.27, 19.98], [9.02, 7.62, 19.96], [6.46, 10.12, 20.46], [6.5, 7.47, 20.48], [9.49, 7.08, 22.39], [8.65, 9.73, 22.39], [6.04, 8.84, 23.09], [6.92, 6.2, 23.08], [9.12, 5.8, 25.0], [9.02, 8.45, 25.0], [6.44, 5.65, 25.52], [6.51, 8.3, 25.52], [8.64, 10.56, 27.43], [9.49, 7.91, 27.43], [6.06, 9.67, 28.11], [6.9, 7.02, 28.11], [9.49, 12.31, 2.18], [8.64, 14.96, 2.18], [6.9, 13.19, 2.86], [6.06, 15.84, 2.86], [9.03, 10.93, 4.77], [9.1, 13.57, 4.77], [6.52, 11.06, 5.3], [6.43, 13.71, 5.29], [9.52, 11.47, 7.19], [8.62, 14.11, 7.2], [6.06, 14.98, 7.89], [6.89, 12.33, 7.91], [9.03, 15.38, 9.79], [9.09, 12.76, 9.79], [6.55, 15.5, 10.34], [6.42, 12.86, 10.33], [8.53, 13.34, 12.19], [9.65, 10.77, 12.08], [6.0, 14.09, 12.99], [7.0, 11.44, 13.01], [9.12, 12.11, 14.93], [8.98, 14.67, 14.86], [6.45, 14.62, 15.44], [6.5, 11.96, 15.42], [9.47, 11.58, 17.38], [8.65, 14.25, 17.37], [6.92, 10.65, 18.0], [6.07, 13.28, 18.03], [9.12, 15.57, 19.95], [9.01, 12.92, 19.97], [6.45, 15.41, 20.49], [6.5, 12.76, 20.48], [9.48, 12.38, 22.39], [8.65, 15.03, 22.38], [6.04, 14.14, 23.09], [6.91, 11.49, 23.08], [9.11, 11.1, 25.0], [9.02, 13.74, 25.0], [6.44, 10.95, 25.52], [6.51, 13.59, 25.52], [8.64, 15.85, 27.43], [9.49, 13.2, 27.43], [6.06, 14.96, 28.11], [6.9, 12.32, 28.11], [2.37, 4.35, 3.93], [0.22, 1.7, 3.94], [2.81, 1.76, 6.2], [4.96, 4.41, 6.19], [2.37, 3.47, 9.0], [0.21, 0.87, 9.01], [2.8, 0.89, 11.27], [4.97, 3.54, 11.25], [2.35, 2.67, 14.04], [2.81, 5.28, 16.2], [4.96, 2.66, 16.24], [0.22, 0.98, 19.01], [2.38, 3.61, 19.02], [4.96, 3.54, 21.3], [2.81, 0.89, 21.3], [0.22, 1.79, 24.09], [2.37, 4.44, 24.1], [4.97, 4.37, 26.36], [2.8, 1.72, 26.36], [2.38, 9.64, 3.94], [0.21, 7.0, 3.94], [2.8, 7.05, 6.21], [4.96, 9.7, 6.21], [2.37, 8.78, 8.99], [0.2, 6.11, 9.01], [2.89, 6.2, 11.18], [4.89, 8.82, 11.31], [0.23, 10.58, 14.05], [2.79, 10.55, 16.22], [4.9, 7.95, 16.2], [0.23, 6.24, 19.05], [2.37, 8.91, 19.06], [4.98, 8.84, 21.3], [2.81, 6.18, 21.31], [0.22, 7.09, 24.1], [2.38, 9.73, 24.09], [4.97, 9.66, 26.36], [2.81, 7.02, 26.36], [7.56, 9.64, 3.93], [5.4, 7.0, 3.94], [7.99, 7.06, 6.2], [10.14, 9.7, 6.2], [7.57, 8.79, 9.03], [5.42, 6.14, 8.98], [8.0, 6.23, 11.26], [10.19, 8.94, 11.42], [5.38, 10.58, 14.06], [7.59, 7.99, 14.04], [8.1, 10.61, 16.17], [10.2, 8.03, 16.18], [5.38, 6.27, 19.02], [7.56, 8.92, 18.99], [10.15, 8.83, 21.3], [7.98, 6.2, 21.29], [5.4, 7.09, 24.1], [7.56, 9.73, 24.1], [10.15, 9.66, 26.37], [7.99, 7.01, 26.36], [7.56, 14.94, 3.94], [5.4, 12.29, 3.93], [7.99, 12.35, 6.2], [10.15, 15.0, 6.21], [7.54, 14.08, 8.99], [5.4, 11.42, 9.02], [8.03, 11.48, 11.26], [10.1, 14.15, 11.18], [5.4, 15.9, 14.02], [7.58, 13.24, 14.02], [7.99, 15.95, 16.25], [10.11, 13.33, 16.33], [5.42, 11.53, 19.0], [7.54, 14.2, 19.06], [10.15, 14.13, 21.3], [7.99, 11.48, 21.3], [5.4, 12.38, 24.1], [7.56, 15.03, 24.09], [10.15, 14.96, 26.36], [7.99, 12.31, 26.37], [1.22, 7.05, 13.8]]}, "run_times": ["search for forms and paths on the learned potential PET-MAD (287 atoms): 15,912 s on 16 vCPUs (AMD EPYC 9755).", "r²SCAN relaxations of forms, paths and saddles in the DFT code, 53 runs (287 atoms): 27 to 165 s each on one H100.", "search for forms and paths on the learned potential PET-MAD, 11 runs (239 to 287 atoms): 2 to 9,371 s each on 8 vCPUs (AMD EPYC 9755).", "r²SCAN single point, with a search for lower electronic states, in the DFT code, 19 runs (239 to 287 atoms): 27 to 57 s each on one H100.", "HSE06 stresses of the perfect crystal, for its lattice, in the DFT code (12 atoms): 42 s on 16 vCPUs (AMD EPYC).", "HSE06 single point, with a search for lower electronic states, in the DFT code, 8 runs (239 to 288 atoms): 83 to 131 s each on one H100.", "r²SCAN electronic permittivity of the perfect crystal (12 atoms): 29 s on 16 vCPUs (AMD EPYC).", "DD-PBE0 stresses of the perfect crystal, for its lattice, in the DFT code (12 atoms): 34 s on 16 vCPUs (AMD EPYC).", "DD-PBE0 single point, with a search for lower electronic states, in the DFT code, 8 runs (239 to 288 atoms): 95 to 164 s each on one H100.", "PBEsol stresses of the perfect crystal, for its lattice, in the DFT code (12 atoms): 10 s on 16 vCPUs (AMD EPYC).", "PBEsol single point, with a search for lower electronic states, in the DFT code, 7 runs (239 to 287 atoms): 17 to 33 s each on one H100.", "r²SCAN single point, with a search for lower electronic states, in the DFT code (288 atoms): 37 s on one H200.", "PBEsol single point, with a search for lower electronic states, in the DFT code, 2 runs (240 to 288 atoms): 21 to 22 s each on one H200.", "r²SCAN band edges of the perfect crystal (12 atoms): 5 s on 16 vCPUs (AMD EPYC).", "HSE06 band edges of the perfect crystal (12 atoms): 14 s on 16 vCPUs (AMD EPYC).", "DD-PBE0 band edges of the perfect crystal (12 atoms): 16 s on 16 vCPUs (AMD EPYC).", "PBEsol band edges of the perfect crystal (12 atoms): 4 s on 16 vCPUs (AMD EPYC).", "r²SCAN relaxations of forms, paths and saddles in the DFT code, 31 runs (239 atoms): 180 to 2,734 s each on 16 vCPUs (AMD EPYC 9755, Intel Xeon 6975P-C).", "HSE06 single point, with a search for lower electronic states, in the DFT code (240 atoms): 86 s on one H200.", "DD-PBE0 single point, with a search for lower electronic states, in the DFT code (240 atoms): 99 s on one H200."]}